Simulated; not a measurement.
{"formula": "Zn2InSbO6", "space_group": "R3", "property": "infrared spectrum", "method": {"name": "r²SCAN, from the harmonic vibrations at Γ and the Born charges", "program": "dft", "known_error": "In our tests of r²SCAN on 200 measured infrared and Raman lines of 41 crystals, half of the frequencies were within 1.6% and nine in ten within 7%, soft ones worst, but no intensity was compared with a measurement."}, "notes": ["By symmetry, the optical modes are 9A + 9E, seen in both Raman and infrared spectra.", "Only a few kinds of bond are examined in naming a mode's motion, so it may also stretch others.", "The lines are at their harmonic, transverse frequencies. Stability away from Γ wasn't calculated. Intensities are areas, averaged over directions and for a mole of the formula as it's written. A relative one has the largest as 100. Brackets give the direction of the field that is absorbed. Only the main shares of the kinetic energy are given.", "The values leave out spin–orbit coupling.", "The remaining notes are on the crystal's structure and ground state.", "The gap of an oxide of Zn, Cd, In or tetravalent Sn in r²SCAN is often half the real one."], "structure": {"cell": {"a": 5.281, "c": 14.074}, "sites": [["Zn", "3a", 0, 0, 0], ["Zn", "3a", 0, 0, 0.4951], ["In", "3a", 0, 0, 0.218], ["Sb", "3a", 0, 0, 0.7113], ["O", "9b", 0.0022, 0.7089, 0.6197], ["O", "9b", 0.0271, 0.339, 0.7808]], "relaxed_in": "r²SCAN", "starting_structure": "a calculated one, made by putting other elements into a structure from the Materials Project or the Crystallography Open Database and relaxing it with the learned potential PET-OMat"}, "values": {"infrared_active_lines": 18, "strongest_line_cm-1": 412, "its_intensity_km_per_mol": 2205, "total_intensity_km_per_mol": 6679, "highest_polar_longitudinal_frequency_cm-1": 706, "lines": [{"frequency_cm-1": 106, "symmetry": "A (∥ c)", "relative_intensity": 0, "raman_active": true, "kinetic_energy": "Zn 77%"}, {"frequency_cm-1": 132, "symmetry": "A (∥ c)", "relative_intensity": 14, "raman_active": true, "kinetic_energy": "Zn 71%, O 15%", "motion": "stretches Zn–O"}, {"frequency_cm-1": 149, "symmetry": "E (⊥ c)", "relative_intensity": 6, "raman_active": true, "kinetic_energy": "Zn 57%, O 37%", "motion": "stretches Zn–O"}, {"frequency_cm-1": 184, "symmetry": "E (⊥ c)", "relative_intensity": 0, "raman_active": true, "kinetic_energy": "Zn 45%, In 42%"}, {"frequency_cm-1": 198, "symmetry": "A (∥ c)", "relative_intensity": 25, "raman_active": true, "kinetic_energy": "In 50%, O 36%"}, {"frequency_cm-1": 217, "symmetry": "E (⊥ c)", "relative_intensity": 22, "raman_active": true, "kinetic_energy": "O 39%, Zn 26%, In 20%"}, {"frequency_cm-1": 255, "symmetry": "E (⊥ c)", "relative_intensity": 1, "raman_active": true, "kinetic_energy": "O 76%, Sb 16%"}, {"frequency_cm-1": 298, "symmetry": "E (⊥ c)", "relative_intensity": 2, "raman_active": true, "kinetic_energy": "O 48%, Zn 27%, Sb 20%"}, {"frequency_cm-1": 307, "symmetry": "A (∥ c)", "relative_intensity": 18, "raman_active": true, "kinetic_energy": "Sb 47%, O 38%"}, {"frequency_cm-1": 397, "symmetry": "A (∥ c)", "relative_intensity": 0, "raman_active": true, "kinetic_energy": "O 96%"}, {"frequency_cm-1": 412, "symmetry": "E (⊥ c)", "relative_intensity": 100, "raman_active": true, "kinetic_energy": "O 85%", "motion": "stretches Zn–O"}, {"frequency_cm-1": 444, "symmetry": "A (∥ c)", "relative_intensity": 1, "raman_active": true, "kinetic_energy": "O 100%", "motion": "stretches Zn–O"}, {"frequency_cm-1": 489, "symmetry": "E (⊥ c)", "relative_intensity": 42, "raman_active": true, "kinetic_energy": "O 94%", "motion": "stretches Zn–O"}, {"frequency_cm-1": 527, "symmetry": "A (∥ c)", "relative_intensity": 14, "raman_active": true, "kinetic_energy": "O 98%", "motion": "stretches Zn–O"}, {"frequency_cm-1": 541, "symmetry": "E (⊥ c)", "relative_intensity": 5, "raman_active": true, "kinetic_energy": "O 99%", "motion": "stretches Sb–O"}, {"frequency_cm-1": 611, "symmetry": "A (∥ c)", "relative_intensity": 26, "raman_active": true, "kinetic_energy": "O 94%", "motion": "stretches Sb–O"}, {"frequency_cm-1": 648, "symmetry": "E (⊥ c)", "relative_intensity": 25, "raman_active": true, "kinetic_energy": "O 96%", "motion": "stretches Sb–O"}, {"frequency_cm-1": 701, "symmetry": "A (∥ c)", "relative_intensity": 0, "raman_active": true, "kinetic_energy": "O 100%", "motion": "stretches Sb–O"}]}, "ground_state": {"method": "r²SCAN", "program": "dft", "energy_above_hull_meV_per_atom": 13, "magnetic_order": "none"}, "notes_on_the_results": {"notes": ["The Born charges, as means over directions and each element's atoms, are 2.33 for Zn, 3.54 for In, 4.71 for Sb and −2.15 for O. A line's dipole needn't follow from the mean Born charges, since their principal values run from −2.84 to −1.58 for O."]}, "run_times": {"this_property": ["r²SCAN DFPT Γ-point phonons, permittivity and Born charges with their ground state (10 atoms, 5×5×5 k-mesh, further k-points of its own for the field's response): 33 s on 16 vCPUs (AMD EPYC)."]}}